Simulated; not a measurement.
{"defect": "a dangling bond on As, backed by one As, one Ga and one In", "passivant": "OH", "place": "1.3 Å into the In₀.₅Ga₀.₅As from interface 2, the lower As-terminated (001) face of In₀.₅Ga₀.₅As under Al₂O₃", "stack": "Al₂O₃ on As-terminated In₀.₅Ga₀.₅As(001)", "series": ["one dangling bond's passivants (at H108, a dangling bond on As, backed by one As, one Ga and one In) in a stack of Al₂O₃ on As-terminated In₀.₅Ga₀.₅As(001), by the passivant", "OH on the dangling bonds in a stack of Al₂O₃ on As-terminated In₀.₅Ga₀.₅As(001)"], "model": "The clean cell has 247 atoms and is 11.8 × 11.7 Å in the plane. It repeats 20 Å of In₀.₅Ga₀.₅As and 12 Å of amorphous Al₂O₃, with no vacuum. The cell is a periodic stack of 20 Å of In₀.₅Ga₀.₅As(001), at its own r²SCAN lattice in the plane, and 12 Å of amorphous Al₂O₃, of about 3.2 g/cm³. The alloy is ordered, with In and Ga in alternate planes that are normal to the interface. The channel's two faces have 13 As–Al and 4 As–H bonds, and 4 As–As between their own atoms. The film has just enough oxygen to close every shell. The learned potentials NEP89 and PET-MAD melted the film and cooled it over about 110 ps, with restraints that kept the faces' chosen bonds, the layers and a small dipole, and kept it from crystallising. It was chosen from several such quenches for a clean gap and a weak field in the channel, in r²SCAN. r²SCAN made and undid 12 defects in it, to let it settle, and relaxed its atoms and its period. A real interface has many local structures, and this is only one model. Its faces' As was allowed to bond to the film's metal but not to O, which sets a large dipole. Seven As atoms there are threefold. In HSE06 the film's bands, and probably its defects' levels with them, lie 1.7 eV lower against the channel than on a cation-terminated (001) face, and the barrier for electrons is 1.1 eV in place of 2.8. Measured barriers are nearer the latter.", "method": "Plane-wave PAW DFT in our DFT code, with waves that fade out about a cutoff of 510 eV and end at 561, the one k-point (¼, ¼, ¼) and 0.01 eV of Gaussian smearing. The meta-GGA r²SCAN and the screened hybrid HSE06 each relaxed all the atoms, at a fixed lattice. The learned potential PET-MAD, which knows no charge, relaxed 11 starts of the bare defect and 54 with the passivant, and proposed their forms. Rough neutral single points, and then the relaxed states' orbitals, suggested which charges could be stable with the Fermi level between about -1.6 and 1.9 eV on HSE06's scale below. No charge past ±4 was tried, nor past ±2 in a cell that differs from the clean one only by an O atom or an added H. r²SCAN relaxed the likeliest forms, and any that were built by rule, with the charge +1, 0 or −1 when bare and 0, −1 or −2 with the passivant. In each charge that the passivated one held, it also relaxed any new form among the lowest two that another learned potential found from those forms and 32 or more distortions. For the passivated defect that search had two rounds, whose starts and forms are counted together, repeats included. The second had more and other distortions, and handed up to twice as many forms to r²SCAN. HSE06 relaxed the lowest of them, and further starts. Each charge's lowest state was then solved again with a free spin and a search for lower electronic states. A charge counts only if it stays at the defect, and its periodic images are removed by this study's own solution of Komsa and Pasquarello's model for layered dielectrics. The single points are only of the charges that HSE06 holds. So small a cell can't show a shallow level. A layer's band edges are calculated apart, in the same functional on a k-mesh, and lined up by the potential at its inner atoms. They are the bulk material's, and lack a thin layer's confinement, though a monolayer's are those of the lone sheet. A crystal's have r²SCAN's shift from spin–orbit coupling, which nothing else has, and a glass's lie in the tails of its bands. No energy has vibrations or temperature.", "known_errors": "Against 10 measured activation energies of H₂'s reaction with dangling bonds and of the H's loss, with zero-point terms, HSE06 was 0.35 eV off on average (16% of their size). That missed our marks, but beat predicting no change between like cases. The others' mean misses were: HISS 0.36 eV (17%), r²SCAN 0.39 eV (18%). At the Si and Ge of a channel, its barriers counted from H₂ in the gas were on average 0.33 eV too low (21%), and its energies to free an H atom 0.48 eV too high (18%). Some of the measured barriers count from H₂ dissolved in the oxide, which could move that first error by 0.1 eV (6%) either way. Those are all in Si, SiGe, SiC or SiO₂, and no other material's, passivant's or step's energy was checked. r²SCAN's anharmonic X–H stretches were on average 2.6% from 12 measured ones, some of them on free surfaces. That failed our check, as it did no better between like cases than predicting no change. Against 10 measured levels of dangling bonds at Si and SiC under SiO₂, HSE06 was 0.58 eV off on average (28% of the gap). That failed our check, as it did no better between like cases than predicting no change. On Si its +1/0 levels were on average 0.31 eV too low (28%), and its 0/−1 levels 0.13 eV too high (12%). On SiC those of a C adatom over a second-layer C, which may not be the measured centre, were 2.01 eV too high (62%). Against 46 measured levels of main-group defects in bulk crystals, placed in the middle of such stacks' channels, HSE06 gave a value for 43, and was 0.13 eV off on average (7% of the gap). That missed our marks, but beat predicting no change between like cases. Against 24 measured levels of transition metals placed likewise, HSE06 was 0.18 eV off on average (13% of the gap). That passed our check. Against 9 measured levels in insulators, which are less surely assigned, HSE06 gave a value for 7, and was 0.54 eV off on average (8% of the insulator's calculated gap), mostly too low. That missed our marks, but beat predicting no change between like cases. Against 36 measured valence offsets at insulators, HSE06 was 0.73 eV off on average (36% of their size), mostly too low. That missed our marks, but beat predicting no change between like cases. HSE06's isotropic hyperfine couplings were a median of 22% from 9 measured ones. That missed our marks, but beat predicting no change between like cases. This stack's HSE06 barrier for holes from In₀.₅Ga₀.₅As into amorphous Al₂O₃, as a mean over its interfaces, is 1.17 eV (44%) over one laboratory's measurement. This stack's HSE06 barrier for electrons from the valence edge of In₀.₅Ga₀.₅As into amorphous Al₂O₃, as a mean over its interfaces, is 1.76 eV (52%) under the median of 2 laboratories' measurements. A 4×4 k-mesh moved r²SCAN's formation energies of seven defects by up to 0.03 eV (about 1%) in a stack on Si that is 12 Å wide, and a Si vacancy's by 0.18 eV (about 5%) in one of 11 Å. The search for forms had one round unless the method says two, and it can miss a lower one, above all in a glass. After one round, a harder search put some charge over 0.1 eV lower in r²SCAN in 18 of 70 random defects, by 0.55 eV on average (19% of those formation energies) and up to 1.3. After two, a third round did so in 8 of 50 others, by 0.47 eV on average (23% of those formation energies) and up to 1.0. A state with fewer than two unpaired electrons had our DFT code's light search for lower electronic states, and its standard one lowered none of 180 such states. In 139 defects, VASP's r²SCAN levels on the same structures differed by 0.02 eV on average (0.8% of the first layer's HSE06 gap). In 73 cases drawn at random, a wider search from another seed found a passivated form over 0.1 eV lower in r²SCAN for 21, by up to 3.44 eV (74% of its binding energy). In 69 cases, VASP's r²SCAN binding energy on the same structures differed by 0.03 eV on average (0.5%).", "notes": ["The stack was built round an H atom at this site, so a larger passivant may have less room than one that was there as the insulator grew.", "In each charge the search preferred forms in which the passivant stays as a cap on that atom. One with other bonds can be lower.", "In HSE06 the passivant isn't only a cap, as it also bonds to other atoms: in charge 0, Al182. Such a charge's energies aren't those of one bond.", "In HSE06's charge −1 the passivant has left the defect's own atoms, and bonds to Al182.", "In HSE06's charge −2 the passivant has left the defect's own atoms, and bonds to Al173 and Al182.", "Where a charge has rebonded, that goes into its binding and reaction energies too.", "At a level outside the gap of In₀.₅Ga₀.₅As, one of the two charges would in time give its carrier to those bands. It stays at the defect here, since this thin cell's gap is wider or its own atoms hold it.", "Bare: In HSE06's charge +1 every held start rebonded, so that the defect left the site at which it was made, or spread into the glass. A level to a charge that stayed includes that rearrangement, which needn't be undone when the carrier returns.", "With the passivant: In HSE06's charge −1 and −2 every held start rebonded, so that the defect left the site at which it was made, or spread into the glass. A level to a charge that stayed includes that rearrangement, which needn't be undone when the carrier returns.", "With the passivant: In charge −1 it lies 0.2 Å into the In₀.₅Ga₀.₅As from interface 2, the lower As-terminated (001) face of In₀.₅Ga₀.₅As under Al₂O₃.", "With the passivant: In charge −2 it lies 0.5 Å into the amorphous Al₂O₃ from interface 2, the lower As-terminated (001) face of In₀.₅Ga₀.₅As under Al₂O₃."], "conventions": "Edges, levels and orbitals count from each functional's own valence edge of In₀.₅Ga₀.₅As, where that layer comes nearest to the bare defect. A built-in field makes that edge vary with depth, which moves any energy that changes the charge. A binding energy is what it takes to remove the passivant, and a reaction energy is negative where passivation gives energy off. An energy at an edge or at mid-gap has the Fermi level there in In₀.₅Ga₀.₅As, and each defect in its lowest held charge. Atoms keep their numbers in the clean stack, added ones follow those, and z runs across the layers. Each near atom is at its periodic image nearest the defect, so a bond may cross the cell's edge. An IAO charge is an atom's charge in our DFT code's intrinsic atomic orbitals.", "band_edges_eV": {"HSE06": {"In₀.₅Ga₀.₅As": {"valence": 0.0, "conduction": 0.52}, "amorphous Al₂O₃": {"valence": -3.58, "conduction": 1.86}}, "HISS": {"In₀.₅Ga₀.₅As": {"valence": 0.0, "conduction": 0.84}, "amorphous Al₂O₃": {"valence": -4.18, "conduction": 2.33}}, "TASK": {"In₀.₅Ga₀.₅As": {"valence": 0.0, "conduction": 0.83}, "amorphous Al₂O₃": {"valence": -3.32, "conduction": 2.8}}, "r²SCAN": {"In₀.₅Ga₀.₅As": {"valence": 0.0, "conduction": 0.19}, "amorphous Al₂O₃": {"valence": -2.95, "conduction": 1.43}}, "G₀W₀ from HSE06, in the bulk crystal, on HSE06's scale, with no like correction to the defect's levels": {"known_error": "G₀W₀'s edges aren't shown to be better than the hybrids'. It has no vertex terms or vibrations, its gap of Si is 1.41 eV, or 26% over the 1.12 measured at room temperature, and a start from r²SCAN made seven crystals' gaps 6 to 15% narrower.", "In₀.₅Ga₀.₅As": {"valence": -0.53, "conduction": 0.14}}}, "binding_energy_eV": {"against a free OH radical": {"with both in charge 0": {"HSE06": 3.26, "HISS": 3.25}, "with both in charge −1": {"HSE06": 2.63, "HISS": 2.65, "r²SCAN": 2.9}, "at the valence edge": {"HSE06": 3.1, "HISS": 3.19, "r²SCAN": 3.34}, "at mid-gap": {"HSE06": 3.14, "HISS": 3.3, "r²SCAN": 3.43}, "at the conduction edge": {"HSE06": 3.4, "HISS": 3.72, "r²SCAN": 3.53}}}, "reaction_energy_at_mid-gap_eV": {"exchanging atoms with O₂ molecules and H₂ molecules": {"HSE06": -2.75, "HISS": -3.07, "r²SCAN": -2.98}, "from H₂O, giving off 1/2 H₂": {"HSE06": -0.13, "HISS": -0.31, "r²SCAN": -0.5}}, "effect on the gap of In₀.₅Ga₀.₅As": {"bare, it has the charge −1 across the gap, as a fixed charge or an ionised acceptor; with the passivant, it has a deep level in the gap, with a charge that has rebonded": ["HSE06"], "bare, it has a deep level in the gap, with a charge that has rebonded; with the passivant, it has a deep level in the gap, with a charge that has rebonded": ["HISS"], "bare, it has the charge −1 across the gap, as a fixed charge or an ionised acceptor; with the passivant, it has the charge −2 across the gap, as a fixed charge or an ionised acceptor": ["TASK", "r²SCAN"]}, "lowest_held_charges_as_the_Fermi_level_rises_through_that_gap": {"bare": {"HSE06": ["−1"], "HISS": ["+1", "−1"], "TASK": ["−1"], "r²SCAN": ["−1"]}, "passivated": {"HSE06": ["0", "−2"], "HISS": ["0", "−2"], "TASK": ["−2"], "r²SCAN": ["−2"]}}, "charge_transition_levels_eV": {"bare": {"+1/0, which are never the lowest together in HSE06": {"HSE06": 0.0, "HISS": 0.05, "TASK": -0.36}, "+1/−1": {"HSE06": -0.08, "HISS": 0.01, "TASK": -0.38}, "0/−1, which are never the lowest together in HSE06": {"HSE06": -0.17, "HISS": -0.04, "TASK": -0.4}}, "passivated": {"0/−1, which are never the lowest together in HSE06": {"HSE06": 0.47, "HISS": 0.55, "TASK": 0.2, "r²SCAN": 0.17}, "0/−2": {"HSE06": 0.11, "HISS": 0.16, "TASK": -0.12, "r²SCAN": -0.14}, "−1/−2, which are never the lowest together in HSE06": {"HSE06": -0.24, "HISS": -0.23, "TASK": -0.44, "r²SCAN": -0.44}}}, "agreement_of_the_functionals": {"spread_of_the_binding_energy_at_mid-gap": "0.29 eV, or 9% of HSE06's binding energy", "all_give_the_reaction_with_the_elements_one_sign": true}, "bare_at_mid-gap_in_HSE06": [{"charge": "−1", "net_spin_moment_mu_B": 0, "atoms": [{"atom": "As8", "bonds_angstrom": {"Ga14": 2.493, "As7": 2.5, "In11": 2.626}, "bond_angles_degrees": [95.3, 101.2, 108.5], "iao_charge": -0.14, "iao_charge_in_the_clean_stack": 0.1}], "largest_move_of_a_host_atom_angstrom": {"within 5 Å": 0.44, "beyond": 0.08}, "included_correction_for_periodic_images_eV": 0.05}], "passivated_in_HSE06": [{"charge": "0", "net_spin_moment_mu_B": 0, "atoms": [{"atom": "O248", "bonds_angstrom": {"H249": 0.991, "As8": 1.95, "Al182": 2.03}, "bond_angles_degrees": [98.6, 101.9, 145.7], "iao_charge": -0.7}, {"atom": "H249", "bonds_angstrom": {"O248": 0.991}, "iao_charge": 0.36}, {"atom": "As8", "bonds_angstrom": {"O248": 1.95, "As7": 2.545, "Ga14": 2.66, "In11": 2.694}, "bond_angles_degrees": [94.8, 98.0, 112.1, 115.1, 115.7, 118.2], "iao_charge": 0.42, "iao_charge_in_the_clean_stack": 0.1}], "new_bonds_angstrom": {"As8–O248": 1.95, "Al182–O248": 2.03, "O248–H249": 0.99}, "largest_move_of_a_host_atom_angstrom": {"within 5 Å": 0.41, "beyond": 0.18}, "included_correction_for_periodic_images_eV": -0.01}, {"charge": "−1", "net_spin_moment_mu_B": 1, "atoms": [{"atom": "O248", "bonds_angstrom": {"H249": 0.972, "Al182": 1.796}, "bond_angles_degrees": [110.4], "iao_charge": -0.81}, {"atom": "H249", "bonds_angstrom": {"O248": 0.972}, "iao_charge": 0.35}, {"atom": "As8", "bonds_angstrom": {"As7": 2.499, "Ga14": 2.578, "In11": 2.653}, "bond_angles_degrees": [98.5, 110.8, 114.3], "iao_charge": 0.17, "iao_charge_in_the_clean_stack": 0.1}], "new_bonds_angstrom": {"Al182–O248": 1.8, "O248–H249": 0.97}, "largest_move_of_a_host_atom_angstrom": {"within 5 Å": 0.38, "beyond": 0.08}, "hirshfeld_spins": {"As8": 0.45, "O248": 0.12, "As7": 0.08}, "hyperfine_couplings_MHz": [{"atom": "As8", "isotope": "As-75", "isotropic": 907.1, "principal_values": [736.5, 759.3, 1225.3]}, {"atom": "As7", "isotope": "As-75", "isotropic": 144.0, "principal_values": [120.4, 122.6, 189.0]}, {"atom": "O248", "isotope": "O-17", "isotropic": -93.2, "principal_values": [-133.4, -73.3, -72.9]}, {"atom": "As23", "isotope": "As-75", "isotropic": 82.4, "principal_values": [64.0, 67.7, 115.5]}], "localised_orbitals": [{"eV": -0.16, "spin": "up", "filling": 1.0, "share_on_the_near_atoms": 0.53, "largest_shares": {"As8": 0.23, "O248": 0.07, "As23": 0.06, "As7": 0.06}}, {"eV": 0.95, "spin": "down", "filling": 0.0, "share_on_the_near_atoms": 0.61, "largest_shares": {"As8": 0.27, "As7": 0.09, "Ga14": 0.08, "O248": 0.07}}], "included_correction_for_periodic_images_eV": 0.06}, {"charge": "−2", "net_spin_moment_mu_B": 0, "atoms": [{"atom": "O248", "bonds_angstrom": {"H249": 0.971, "Al182": 1.789, "Al173": 1.87}, "bond_angles_degrees": [109.0, 118.9, 120.3], "iao_charge": -0.78}, {"atom": "H249", "bonds_angstrom": {"O248": 0.971}, "iao_charge": 0.37}, {"atom": "As8", "bonds_angstrom": {"As7": 2.492, "Ga14": 2.497, "In11": 2.616}, "bond_angles_degrees": [96.7, 103.7, 111.7], "iao_charge": -0.17, "iao_charge_in_the_clean_stack": 0.1}, {"atom": "Al184", "bonds_angstrom": {"O215": 1.726, "O187": 1.759, "O221": 1.791, "O172": 1.795}, "bond_angles_degrees": [89.1, 93.5, 97.2, 110.7, 123.9, 134.7], "iao_charge": 1.37, "iao_charge_in_the_clean_stack": 1.35}, {"atom": "O214", "bonds_angstrom": {"Al179": 1.794, "Al135": 1.846, "Al113": 1.887}, "bond_angles_degrees": [102.2, 117.1, 124.1], "iao_charge": -0.9, "iao_charge_in_the_clean_stack": -0.86}, {"atom": "Al194", "bonds_angstrom": {"O206": 1.709, "O181": 1.759, "O110": 1.807, "O187": 1.914}, "bond_angles_degrees": [80.4, 106.4, 106.7, 108.1, 116.8, 131.4], "iao_charge": 1.34, "iao_charge_in_the_clean_stack": 1.32}, {"atom": "O221", "bonds_angstrom": {"Al129": 1.784, "Al184": 1.791, "Al109": 1.941}, "bond_angles_degrees": [95.3, 118.9, 134.3], "iao_charge": -0.89, "iao_charge_in_the_clean_stack": -0.86}], "new_bonds_angstrom": {"O136–Al196": 1.93, "Al173–O248": 1.87, "Al182–O248": 1.79, "O248–H249": 0.97}, "broken_bonds_angstrom": {"Al184–O214": 2.69, "Al194–O221": 2.31}, "largest_move_of_a_host_atom_angstrom": {"within 5 Å": 0.79, "beyond": 0.3}, "included_correction_for_periodic_images_eV": 0.2, "near_atoms_angstrom": {"H249": [-0.05, -0.9, -1.27], "As8": [-1.26, -0.57, 0.73], "O248": [0.41, -0.75, -2.11], "O241": [-1.26, 1.32, -2.11], "In11": [0.64, -1.59, 2.22], "As1": [1.93, 2.15, 0.59], "Al182": [0.36, 0.89, -2.83], "Ga14": [-2.21, 1.25, 2.15], "O167": [-2.2, -1.42, -2.37], "Al233": [-2.62, 0.22, -2.48], "O159": [2.1, 1.34, -2.63], "O156": [-0.06, -3.2, -2.07], "As7": [-2.73, -2.58, 0.71], "Al111": [-1.94, -3.04, -1.76], "Al173": [0.35, -2.02, -3.47], "Al130": [3.11, 2.35, -1.54], "O131": [3.36, -1.32, -2.25], "Ga10": [3.63, 1.12, 1.99], "O136": [1.09, -0.32, -4.28], "Al124": [2.82, -0.23, -3.64], "As23": [-3.62, -0.17, 3.64], "O110": [1.53, 3.07, -5.76], "O181": [4.09, 3.19, -4.5], "Al194": [2.96, 4.13, -5.47], "O206": [2.46, 5.45, -4.5], "Al129": [5.16, -5.17, -4.97], "O187": [2.8, 4.34, -7.36], "Al109": [-5.6, 3.9, -6.35], "O221": [4.88, 5.25, -6.12], "Al184": [4.29, 5.16, -7.81], "O215": [3.57, -5.08, -8.28], "O172": [5.92, 4.63, -8.33], "Al113": [3.15, 2.98, -10.82], "O214": [4.37, 4.35, -10.38], "Al179": [6.05, 3.86, -10.01], "Al135": [4.62, 5.87, -11.39]}}], "hydrogen's_vibrations_in_r²SCAN": {"charge": "−2", "stretches_with_only_that_bond's_atoms_moving_per_cm": [{"bond": "O248–H249", "length_angstrom": 0.975, "with_H": {"harmonic": 3455, "anharmonic_fundamental": 3161}, "with_D": {"harmonic": 2515, "anharmonic_fundamental": 2361}}]}, "higher_forms_with_the_passivant": {"charge 0": {"HSE06": [{"eV_higher": 0.06, "net_spin_moment_mu_B": 0, "new_bonds_angstrom": {"As8–O248": 1.94, "Al182–O248": 2.02, "O248–H249": 0.96}}], "r²SCAN": [{"eV_higher": 0.03, "net_spin_moment_mu_B": 0, "new_bonds_angstrom": {"As6–Al118": 2.8, "As8–O248": 1.96, "Al182–O248": 2.0, "O248–H249": 0.97}}]}, "charge −2": {"r²SCAN": [{"eV_higher": 0.67, "net_spin_moment_mu_B": 0, "new_bonds_angstrom": {"Al182–O248": 1.76, "O248–H249": 0.97}, "broken_bonds_angstrom": {"Al184–O214": 2.52}}]}}, "run_times": ["r²SCAN relaxation in our DFT code, 5 runs (246 to 247 atoms): 157 to 378 s each on 16 vCPUs (AMD EPYC).", "search of the defect's forms with the learned potential PET-MAD, 3 runs (246 to 248 atoms): 114 to 490 s each on 16 vCPUs (AMD EPYC).", "r²SCAN single point with a search for lower states in our DFT code, 2 runs (246 to 247 atoms): 108 to 114 s each on 32 vCPUs (AMD EPYC).", "r²SCAN rough single points on the proposed forms in our DFT code, 3 runs (246 to 248 atoms): 63 to 321 s each on 16 vCPUs (AMD EPYC, Intel Xeon).", "HSE06 relaxation in our DFT code (247 atoms): 280 s on 32 vCPUs (AMD EPYC).", "HSE06 single point with a search for lower states in our DFT code, 3 runs (246 to 247 atoms): 51 to 54 s each on one H200.", "HSE06 relaxation in our DFT code, 2 runs (246 atoms): 22 to 32 s each on one H200.", "HSE06 relaxation in our DFT code, 5 runs (246 to 248 atoms): 23 to 52 s each on one H100.", "HSE06 single point with a search for lower states in our DFT code, 4 runs (246 to 248 atoms): 53 to 81 s each on one H100.", "HISS single point with a search for lower states in our DFT code, 4 runs (246 to 247 atoms): 68 to 86 s each on one H200.", "TASK single point with a search for lower states in our DFT code, 4 runs (246 to 247 atoms): 102 to 262 s each on 32 vCPUs (AMD EPYC).", "r²SCAN relaxation in our DFT code, 12 runs (247 to 248 atoms): 15 to 37 s each on one H100.", "relaxations with a learned potential, and not DFT, 6 runs (248 atoms): 8 to 25 s each on one shared H100.", "r²SCAN single point with a search for lower states in our DFT code, 3 runs (248 atoms): 15 to 18 s each on one H100.", "HISS single point with a search for lower states in our DFT code, 3 runs (248 atoms): 78 to 89 s each on one H100.", "TASK single point with a search for lower states in our DFT code, 3 runs (248 atoms): 16 to 22 s each on one H100.", "r²SCAN displacements of hydrogen in our DFT code (248 atoms): 954 s on 16 vCPUs (Intel Xeon Platinum 8488C)."]}